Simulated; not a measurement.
{"material": "amorphous SiO₂/largely crystalline HfO₂ with an oxide layer of 75% V and 25% Mg", "family": "dipole layers between amorphous silica and largely crystalline hafnia", "design": {"dopant": "Mg", "codopant": "V", "share": 75}, "added_cations_1e14_per_cm2": {"Mg": 1.81, "V": 5.44}, "method": "Learned potentials made this structure. NEP89 quenched the two films, and PET-MAD relaxed them, and then, with every mass set to 25 u, melted the middle of the stack at 5000 K, held it at 3200 K for 4.5 ps, cooled it to 1400 K in 9 ps and then to 100 K, and relaxed it. r²SCAN at 500 eV (PAW, Γ point, dipole correction) then relaxed it for up to 12 steps, towards 0.12 eV/Å. Atoms tagged 0 stayed where the potentials put them, and those tagged 2 moved as one body. The undoped stacks' and crystalline oxides' values were calculated beforehand in the DFT code, with the same PAW files. A threshold shift is the vacuum step of a blank, which is the same stack with a layer of HfO₂, less this stack's.", "check_against_measurements": "This method missed its check: for six elements, differences between mean shifts were 0.32 V off, where 0.25 was allowed and predicting no change gives 0.44. That supports a large change's direction, and not its size. The other quantities are unchecked. No measured shift was compared for V.", "limits": "There is no silicon channel, gate metal or fixed charge, and the layer was put at the interface by hand. The potentials have no explicit long-range electrostatics. PET-MAD's energies favour large dipoles more than r²SCAN's do, so it probably exaggerates differences between layers. The slab's free faces can set its gap. The melt's height is fixed by an assumed volume for each oxide, which the added thickness mostly repeats.", "note": "This is one small glass. Its step scatters from glass to glass by 0.6 to 1.2 V, depending on the layer, so only the mean of many is a prediction. A state's shares are as the DFT code divides it among the atoms, and another division would give other shares.", "zero_of_the_shifts": "The blank only adds HfO₂ to HfO₂, which should shift nothing, yet its vacuum step lies 0.26 ± 0.05 V from that of the stack with no layer, for an unknown cause. So the zero of these shifts is unsure by about that much, and those from the blank were mostly more negative than the measured ones. This layer's mean shift is negative from the blank and positive from the stack with no layer, so the calculation doesn't show which way it moves a threshold.", "threshold_shift_of_all_cells_V": {"mean": -0.154, "standard_error": 0.07, "cells": 122, "mean_from_the_stack_with_no_layer": 0.121}, "r2SCAN": {"vacuum_step_hafnia_less_silica_eV": -2.438, "slab_gap_eV": 1.693, "highest_filled_state_shares": {"O": 0.94, "Si": 0.04, "Hf": 0.0, "V": 0.0, "Mg": 0.02}, "lowest_empty_state_shares": {"O": 0.25, "Si": 0.0, "Hf": 0.02, "V": 0.73, "Mg": 0.0}, "threshold_shift_V": 1.086, "largest_force_left_eV_per_angstrom": 0.115, "dopants": {"Mg": {"effective_coordination_number": 4.03, "oxygen_bond_angstrom": 1.993, "share_of_its_oxygens_on_Si": 0.29, "share_of_its_oxygens_on_Hf": 0.43}, "V": {"effective_coordination_number": 3.99, "oxygen_bond_angstrom": 1.735, "share_of_its_oxygens_on_Si": 0.21, "share_of_its_oxygens_on_Hf": 0.67}}, "Si_O_Si_bridges": 44, "oxygens_on_one_Si": 8, "O_O_bonds": 0}, "structure_from_the_learned_potentials": {"cell_angstrom": [10.5, 10.5, 30.0], "elements": "O O O O Si O O Si O Si O Si O O O O O Si Si O O Si Si Si O Si O O O Si O O O Si Si O O O Si O Si O O Si O Si O O Si O O O O O Si O O O O O O Si O Si Si O O O Si O O Si O O Hf O O O O O Hf O Hf Hf O O O Hf Hf O Hf Hf O O Hf Hf O O O O O O O O O Hf O O Hf Hf O O O O O O O Hf O O O Hf Hf Hf O Hf Hf O O O Hf O O O Hf O O O Hf O Hf O Hf O O O O O V V O Mg O O O O V O O V O O O O O V O V Mg", "tags": "1110101011001110101010100111111101010000011100000000000110011100111100011122121222121121222221111111221212212122121121211121112222122112211121221111111111111111111111111", "positions_angstrom": [[1.614, 6.702, 14.109], [7.496, 8.213, 9.859], [9.738, 2.408, 12.257], [5.884, 2.443, 5.772], [0.593, 1.75, 11.652], [0.564, 1.267, 5.687], [7.2, 2.555, 12.51], [8.22, 1.629, 8.572], [9.059, 6.212, 9.655], [2.914, 5.905, 10.473], [4.979, 0.571, 7.537], [3.121, 4.092, 7.955], [3.86, 10.298, 11.809], [1.643, 6.678, 9.81], [4.009, 1.107, 16.932], [8.508, 2.124, 5.532], [6.187, 8.793, 12.101], [9.2, 8.319, 6.149], [1.45, 8.199, 9.272], [8.0, 7.351, 5.543], [5.582, 0.89, 10.131], [5.835, 0.018, 8.79], [7.617, 8.404, 11.459], [1.862, 1.843, 9.049], [3.276, 1.653, 5.903], [4.183, 8.014, 9.26], [8.333, 2.03, 10.113], [3.301, 4.74, 9.429], [10.465, 5.719, 11.961], [1.24, 5.638, 12.965], [8.308, 4.426, 11.269], [2.877, 8.931, 9.579], [7.012, 6.582, 7.82], [9.038, 5.852, 11.246], [3.934, 6.487, 6.442], [0.176, 8.862, 9.981], [9.583, 1.3, 7.769], [5.411, 6.386, 5.747], [4.66, 1.943, 6.722], [0.157, 7.94, 5.5], [6.974, 6.236, 6.219], [0.629, 0.174, 11.716], [3.12, 1.686, 10.033], [8.382, 2.853, 11.499], [1.915, 0.639, 7.957], [9.534, 1.0, 6.165], [1.792, 3.168, 8.087], [2.84, 7.321, 5.582], [8.152, 7.243, 8.78], [7.395, 0.229, 8.384], [2.162, 9.77, 5.696], [4.149, 7.168, 7.883], [7.429, 4.682, 5.9], [3.195, 5.057, 6.667], [1.643, 8.293, 6.079], [4.644, 2.282, 12.139], [4.209, 6.923, 10.473], [9.048, 9.944, 5.898], [7.467, 2.858, 7.814], [8.138, 6.969, 12.028], [2.524, 5.405, 11.959], [5.867, 2.042, 13.179], [4.41, 3.12, 7.811], [1.981, 0.748, 6.312], [4.264, 1.196, 11.013], [0.65, 2.113, 10.074], [5.391, 9.024, 9.066], [1.715, 2.287, 12.677], [7.337, 3.072, 6.206], [9.196, 7.953, 7.752], [1.437, 8.235, 7.676], [10.319, 9.316, 11.523], [1.899, 8.964, 15.758], [0.546, 8.824, 20.881], [2.22, 0.446, 24.072], [0.467, 6.844, 24.496], [4.07, 5.654, 20.285], [2.223, 9.692, 22.488], [5.972, 8.258, 18.715], [5.72, 9.7, 22.485], [9.219, 0.447, 24.07], [5.72, 7.172, 22.685], [9.311, 9.753, 20.406], [5.72, 0.449, 24.069], [7.592, 8.418, 20.779], [7.962, 0.796, 15.098], [5.72, 1.922, 22.679], [0.656, 2.138, 18.681], [7.471, 8.286, 22.968], [7.47, 4.404, 24.442], [5.72, 5.699, 24.073], [0.471, 3.032, 22.97], [3.971, 4.403, 24.445], [0.411, 3.56, 20.59], [5.733, 9.487, 20.357], [7.861, 7.213, 18.981], [2.141, 1.082, 19.643], [6.06, 0.422, 13.483], [9.431, 5.819, 18.997], [4.501, 7.141, 16.393], [0.47, 4.402, 24.442], [9.22, 7.168, 22.676], [10.077, 0.916, 19.87], [7.473, 6.846, 24.495], [7.271, 5.655, 20.099], [7.471, 3.036, 22.968], [2.22, 7.165, 22.682], [9.34, 8.628, 18.677], [3.969, 8.284, 22.972], [8.946, 4.25, 20.322], [7.47, 9.654, 24.443], [0.468, 9.651, 24.439], [7.373, 3.202, 20.916], [2.22, 1.915, 22.681], [2.02, 8.88, 18.588], [4.004, 8.566, 20.873], [3.968, 6.845, 24.5], [5.615, 4.435, 20.346], [9.221, 1.918, 22.681], [4.54, 0.364, 19.773], [3.944, 3.11, 20.865], [2.466, 4.535, 20.333], [3.969, 3.035, 22.97], [2.407, 0.465, 15.653], [0.693, 0.674, 14.478], [0.503, 8.983, 17.363], [2.22, 5.695, 24.074], [5.719, 4.45, 22.487], [3.969, 1.595, 24.496], [3.971, 9.653, 24.445], [2.381, 9.705, 20.292], [7.469, 1.596, 24.494], [9.218, 9.695, 22.485], [1.596, 5.916, 19.075], [3.98, 2.013, 18.779], [9.221, 4.445, 22.484], [0.47, 1.593, 24.5], [9.97, 2.469, 15.352], [5.696, 0.818, 15.646], [9.051, 0.715, 17.424], [9.22, 5.698, 24.068], [7.265, 6.885, 17.061], [0.471, 8.281, 22.967], [2.222, 4.444, 22.489], [8.701, 9.592, 11.645], [0.847, 4.353, 13.913], [9.8, 9.429, 15.686], [8.844, 2.948, 18.756], [7.933, 1.439, 18.462], [5.868, 7.897, 16.939], [5.387, 3.39, 18.726], [0.435, 8.286, 14.447], [2.419, 3.316, 18.693], [4.137, 8.156, 13.556], [5.6, 2.56, 14.674], [0.343, 6.975, 16.811], [9.52, 0.73, 15.579], [0.245, 8.293, 12.613], [6.183, 9.303, 16.093], [4.844, 9.525, 13.01], [7.436, 0.3, 19.744], [4.056, 10.427, 14.639], [0.352, 4.083, 17.48], [2.252, 2.545, 15.342], [1.02, 0.652, 17.231], [0.379, 5.673, 17.946], [6.627, 1.509, 17.439], [0.953, 2.672, 14.315], [3.082, 7.501, 15.073]]}, "structure_after_r2SCAN": {"cell_angstrom": [10.5, 10.5, 30.0], "elements": "O O O O Si O O Si O Si O Si O O O O O Si Si O O Si Si Si O Si O O O Si O O O Si Si O O O Si O Si O O Si O Si O O Si O O O O O Si O O O O O O Si O Si Si O O O Si O O Si O O Hf O O O O O Hf O Hf Hf O O O Hf Hf O Hf Hf O O Hf Hf O O O O O O O O O Hf O O Hf Hf O O O O O O O Hf O O O Hf Hf Hf O Hf Hf O O O Hf O O O Hf O O O Hf O Hf O Hf O O O O O V V O Mg O O O O V O O V O O O O O V O V Mg", "tags": "1110101011001110101010100111111101010000011100000000000110011100111100011122121222121121222221111111221212212122121121211121112222122112211121221111111111111111111111111", "positions_angstrom": [[1.678, 6.688, 14.115], [7.487, 8.182, 9.883], [9.752, 2.44, 12.253], [5.884, 2.443, 5.772], [0.569, 1.737, 11.638], [0.564, 1.267, 5.687], [7.207, 2.556, 12.51], [8.22, 1.629, 8.572], [9.1, 6.241, 9.675], [2.904, 5.92, 10.471], [4.979, 0.571, 7.537], [3.121, 4.092, 7.955], [3.895, 10.239, 11.862], [1.626, 6.716, 9.847], [4.325, 0.895, 17.001], [8.508, 2.124, 5.532], [6.205, 8.672, 12.128], [9.2, 8.319, 6.149], [1.459, 8.226, 9.264], [8.0, 7.351, 5.543], [5.566, 0.871, 10.145], [5.835, 0.018, 8.79], [7.642, 8.333, 11.48], [1.862, 1.843, 9.049], [3.276, 1.653, 5.903], [4.191, 8.017, 9.254], [8.337, 1.997, 10.121], [3.278, 4.756, 9.422], [10.459, 5.582, 12.059], [1.286, 5.591, 13.003], [8.304, 4.411, 11.214], [2.891, 8.946, 9.572], [7.012, 6.582, 7.82], [9.08, 5.814, 11.254], [3.934, 6.487, 6.442], [0.176, 8.948, 9.897], [9.583, 1.3, 7.769], [5.411, 6.386, 5.747], [4.66, 1.943, 6.722], [0.157, 7.94, 5.5], [6.974, 6.236, 6.219], [0.563, 0.17, 11.759], [3.1, 1.656, 10.082], [8.383, 2.849, 11.488], [1.915, 0.639, 7.957], [9.534, 1.0, 6.165], [1.792, 3.168, 8.087], [2.84, 7.321, 5.582], [8.152, 7.243, 8.78], [7.395, 0.229, 8.384], [2.162, 9.77, 5.696], [4.149, 7.168, 7.883], [7.429, 4.682, 5.9], [3.195, 5.057, 6.667], [1.643, 8.293, 6.079], [4.665, 2.173, 12.238], [4.204, 6.93, 10.472], [9.048, 9.944, 5.898], [7.467, 2.858, 7.814], [8.182, 6.915, 12.054], [2.534, 5.378, 11.95], [5.943, 1.929, 13.214], [4.41, 3.12, 7.811], [1.981, 0.748, 6.312], [4.259, 1.15, 11.052], [0.642, 2.099, 10.069], [5.404, 9.018, 9.059], [1.746, 2.211, 12.65], [7.337, 3.072, 6.206], [9.196, 7.953, 7.752], [1.437, 8.235, 7.676], [10.332, 9.284, 11.46], [2.21, 8.812, 15.815], [0.881, 8.425, 20.966], [2.559, 0.067, 24.155], [0.807, 6.465, 24.579], [4.425, 5.301, 20.384], [2.563, 9.313, 22.571], [6.26, 7.93, 18.761], [6.06, 9.321, 22.567], [9.558, 0.068, 24.153], [6.06, 6.794, 22.768], [9.65, 9.341, 20.468], [6.059, 0.07, 24.152], [7.91, 8.036, 20.84], [8.234, 0.565, 15.124], [6.059, 1.544, 22.762], [1.01, 1.842, 18.828], [7.811, 7.907, 23.051], [7.81, 4.025, 24.524], [6.059, 5.32, 24.156], [0.811, 2.653, 23.053], [4.311, 4.024, 24.528], [0.741, 3.176, 20.699], [6.045, 9.108, 20.424], [8.15, 6.862, 18.998], [2.489, 0.762, 19.766], [6.215, 0.309, 13.456], [9.739, 5.479, 19.061], [4.769, 6.914, 16.396], [0.81, 4.023, 24.524], [9.56, 6.789, 22.758], [10.423, 0.479, 19.891], [7.813, 6.467, 24.578], [7.597, 5.292, 20.141], [7.81, 2.657, 23.05], [2.56, 6.786, 22.765], [9.642, 8.259, 18.723], [4.308, 7.905, 23.055], [9.276, 3.896, 20.384], [7.81, 9.275, 24.526], [0.808, 9.272, 24.522], [7.724, 2.839, 20.991], [2.56, 1.536, 22.763], [2.262, 8.646, 18.628], [4.317, 8.208, 20.949], [4.308, 6.466, 24.583], [5.965, 4.082, 20.434], [9.561, 1.539, 22.764], [4.883, -0.006, 19.821], [4.301, 2.746, 20.96], [2.821, 4.203, 20.444], [4.309, 2.656, 23.053], [2.679, 0.336, 15.75], [0.988, 0.419, 14.511], [0.78, 8.698, 17.347], [2.559, 5.316, 24.156], [6.059, 4.072, 22.569], [4.309, 1.216, 24.579], [4.311, 9.274, 24.528], [2.695, 9.354, 20.356], [7.809, 1.218, 24.577], [9.557, 9.316, 22.568], [1.888, 5.617, 19.304], [4.328, 1.687, 18.89], [9.561, 4.066, 22.567], [0.81, 1.214, 24.582], [10.242, 2.233, 15.371], [5.984, 0.62, 15.665], [9.335, 0.325, 17.446], [9.559, 5.319, 24.15], [7.548, 6.607, 17.083], [0.811, 7.902, 23.05], [2.562, 4.065, 22.572], [8.724, 9.514, 11.684], [1.065, 4.259, 13.99], [10.1, 9.201, 15.672], [9.246, 2.567, 18.841], [8.274, 1.067, 18.53], [6.148, 7.632, 16.966], [5.741, 3.05, 18.813], [0.86, 8.557, 14.214], [2.78, 3.008, 18.808], [4.135, 8.075, 13.564], [5.774, 2.376, 14.756], [0.79, 6.672, 16.964], [9.794, 0.491, 15.612], [0.398, 8.209, 12.44], [6.435, 9.074, 16.17], [4.894, 9.429, 13.036], [7.776, -0.077, 19.79], [4.305, 10.278, 14.702], [0.757, 3.798, 17.593], [2.537, 2.386, 15.284], [1.311, 0.462, 17.299], [0.742, 5.379, 18.092], [6.975, 1.213, 17.515], [1.188, 2.563, 14.326], [3.254, 7.254, 15.134]]}, "run_times": ["melt and quench of 2 cells with the learned potential PET-MAD, 64 runs (169 atoms): 4,422 to 5,879 s each on 4 vCPUs (AMD EPYC).", "r²SCAN relaxation, 128 runs (169 atoms): 109 to 1,428 s each on 16 vCPUs (AMD EPYC, Intel Xeon).", "HSE06 single point, 4 runs (169 atoms): 686 to 1,022 s each on 16 vCPUs (AMD EPYC)."]}